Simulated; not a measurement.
{"formula": "Cu2PtGa", "space_group": "P2_1/m", "property": "relaxed structure and formation energy", "method": {"name": "r²SCAN", "program": "our DFT code", "known_error": "On alloys and other crystals with few anions or none in our tests, it missed measured formation enthalpies by 0.05 eV per atom and volumes by 1.5% on average. Its competing phases and elements may have used any of our builds. Put on one zero, their energies agreed within 0.13 meV per atom in nine of ten, but about one magnetic run in fifty ended in another state."}, "notes": ["A learned potential took the relaxation's first steps, and DFT finished it. No distortion of lower symmetry was looked for, except any that an order of spins or orbitals brings, so the crystal may be unstable against one.", "The values with spin–orbit coupling rest on a further run, with no atom moved. All the others leave it out. In our tests on six compounds, our DFT code and VASP differed by 0.01 eV per atom on average in the coupling's effect on the formation energy.", "The hull is built from a list of measured and predicted phases of these elements, in the same method. Most of those were relaxed by a learned potential and then loosely by DFT, which in a few left the potential's cell as it was.", "In our tests the cohesive energies of 22 transition metals missed by 0.4 eV per atom on average, and a compound carries its elements' errors in proportion.", "The states at the Fermi level are averaged over about 0.1 eV.", "A label such as Cu1 counts that element's sites, in the structure's order.", "The formation energy is relative to fcc Cu, fcc Pt and α-Ga."], "caution": "Some of these results are doubtful; see the notes after them.", "structure": {"cell": {"a": 5.152, "b": 3.934, "c": 5.259, "beta": 94.8}, "sites": [["Cu", "2e", 0.1052, 0.25, 0.1216], ["Cu", "2e", 0.6082, 0.25, 0.096], ["Pt", "2e", 0.1771, 0.25, 0.6339], ["Ga", "2e", 0.671, 0.25, 0.6319]], "relaxed_in": "r²SCAN", "before_relaxation": {"source": "a calculated one from the Alexandria database", "space_group": "P2_1/m", "cell": {"a": 5.219, "b": 3.957, "c": 5.333, "beta": 92.52}, "sites": [["Cu", "2e", 0.1071, 0.25, 0.1202], ["Cu", "2e", 0.6094, 0.25, 0.1031], ["Pt", "2e", 0.1755, 0.25, 0.6294], ["Ga", "2e", 0.6682, 0.25, 0.6364]]}}, "values": {"formation_energy_eV_per_atom": -0.314, "energy_above_hull_meV_per_atom": 40, "cohesive_energy_eV_per_atom": 4.39, "band_gap_eV": 0.0, "states_at_fermi_level_per_eV_per_atom": 0.25, "unenhanced_sommerfeld_coefficient_mJ_per_K2_per_mol_of_atoms": 0.6, "density_g_per_cm3": 12.25, "volume_Å3_per_atom": 13.28, "magnetic_order": "none", "formation_energy_with_spin_orbit_eV_per_atom": -0.301, "band_gap_with_spin_orbit_eV": 0.0, "states_at_fermi_level_with_spin_orbit_per_eV_per_atom": 0.25, "dimensions_of_bonding": 3, "is_polar": false, "nearest_neighbours_Å": {"Cu–Cu": 2.44, "Cu–Ga": 2.49, "Pt–Ga": 2.55}, "neighbours": {"Cu1": "6 Cu at 2.54 to 2.76 Å, 2 Ga at 2.57 Å and 4 Pt (1 at 2.62, 1 at 2.69 and 2 at 2.82 Å) [cuboctahedron]", "Cu2": "6 Cu at 2.44 to 2.76 Å, 4 Ga (1 at 2.49, 1 at 2.81 and 2 at 2.89 Å) and 2 Pt at 2.62 Å", "Pt": "4 Ga (1 at 2.55, 2 at 2.57 and 1 at 2.61 Å), 6 Cu (3 at 2.62, 1 at 2.69 and 2 at 2.82 Å) and 2 Pt at 2.96 Å", "Ga": "6 Cu at 2.49 to 2.89 Å, 4 Pt (1 at 2.55, 2 at 2.57 and 1 at 2.61 Å) and 2 Ga at 2.91 Å"}, "lowest_mixture_of_other_formulas": [{"formula": "PtGa", "space_group": "P6_3/mmc", "share_of_atoms": 0.5, "formation_energy_eV_per_atom": -0.708, "structure_is_from": "Alexandria"}, {"formula": "Cu", "share_of_atoms": 0.5}], "energy_above_that_mixture_meV_per_atom": 40}, "notes_on_the_results": {"notes": ["Another structure of this formula, one from Alexandria in space group I-4m2, lies 26 meV per atom below the crystal. That structure has a formation energy of −0.340 eV per atom and 13.1 Å³ per atom, and is listed with 4 atoms in its primitive cell. On its own mesh of k-points, that structure's gap is zero in r²SCAN.", "No lower state came from starting with parallel spins."]}, "run_times": {"relaxation_and_ground_state": ["The learned potential PET-MAD, first guess at the structure, which DFT may not use (8 atoms): 16 s on 4 vCPUs (AMD EPYC).", "Our DFT code, r²SCAN single point, 4 runs (8 atoms): from 10 s (90 k-points, spin-polarised) to 21 s (300 k-points, spin-polarised, light settings) on 4 vCPUs (Intel Xeon), summing to 59 s.", "Our DFT code, r²SCAN single point (8 atoms, 882 k-points): 14 s on 16 vCPUs (Intel Xeon).", "Our DFT code, r²SCAN relaxation, 3 runs (8 atoms): from 10 s (360 k-points, 4 steps) to 25 s (350 k-points, 9 steps) on 16 vCPUs (Intel Xeon), summing to 58 s.", "Our DFT code, r²SCAN single point with band energies (8 atoms, 420 k-points, bands at 582 k-points): 16 s on 16 vCPUs (Intel Xeon).", "Our DFT code, r²SCAN single point with density of states (8 atoms, 192 k-points, 1,536-point k-mesh for the density of states): 35 s on 16 vCPUs (Intel Xeon).", "Our DFT code, r²SCAN+SOC single point with density of states (8 atoms, 192 k-points, 1,536-point k-mesh for the density of states): 37 s on 16 vCPUs (Intel Xeon).", "Together these used 48 vCPU-minutes."]}}